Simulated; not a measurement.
{"series": "the reactions of one O vacancy (at O184, a vacancy of O) in a stack of amorphous Al₂O₃ on ZnO(11-20), by the reagent", "what_changes": "the reagent", "about": "These values are gathered from the members' own records, and the series may have further members that aren't given here. A pair of members is compared in the methods that have both. The methods disagree on it if two put it in opposite orders, each by more than any stated margin, and it's otherwise too close to tell if one is within that margin. Signs are counted likewise. A percentage is null where the mean size is within the margin. Agreement between methods doesn't show that they're right.", "quantities": [{"quantity": "the barrier from the start, in eV", "methods_and_checks": ["Plane-wave PAW DFT, with waves that fade out about a cutoff of 510 eV and end at 561, the one k-point (¼, ¼, ¼) and 0.01 eV of Gaussian smearing. A learned potential proposed each route, and r²SCAN and HSE06 each relaxed its ends and its elastic band, unless a member's note says otherwise. The other hybrids are single points on HSE06's path, and the other functionals on r²SCAN's. Each member has its own lowest route, so the partner atoms can differ, as well as what the series changes. A route has a start and an end. Each is this route's own local minimum, with the reactants or the products side by side, and their lowest form can lie well under it. Against 10 measured activation energies of H₂'s reaction with dangling bonds and of the H's loss, with zero-point terms, HSE06 was 0.35 eV off on average (16% of their size). That missed our marks, but beat predicting no change between like cases. The others' mean misses were: HISS 0.36 eV (17%), r²SCAN 0.39 eV (18%). At the Si and Ge of a channel, its barriers counted from H₂ in the gas were on average 0.33 eV too low (21%), and its energies to free an H atom 0.48 eV too high (18%). Some of the measured barriers count from H₂ dissolved in the oxide, which could move that first error by 0.1 eV (6%) either way. Those are all in Si, SiGe, SiC or SiO₂, and no other material's, passivant's or step's energy was checked. On amorphous Al₂O₃ on ZnO(11-20): The disorder of so small a cell leaves a built-in field of about 0.7 V/nm in the film, in HSE06, which shifts its levels with depth."], "members": [{"member": "H that leaves", "note": "The step is H in the O vacancy → the vacancy + H on a nearby anion, in a cell of charge +1. The two paths differ in whether Al175–H254 changes, so some of the functionals' spread may come from that.", "HSE06": 2.15, "HISS": 2.41, "r²SCAN": 2.21}, {"member": "a proton that strips its H", "note": "The step is H in the O vacancy + H on a nearby anion → the vacancy + H₂, in a cell of charge +2.", "HSE06": 0.43, "HISS": 0.58, "r²SCAN": 0.32}], "agreement": {"margin": 0.05, "all methods": {"on_each_member's_sign": {"agree": 2, "disagree": 0}, "on_each_pair's_order": {"agree": 1, "disagree": 0}}, "HISS against HSE06": {"on_each_member's_sign": {"agree": 2, "disagree": 0}, "on_each_pair's_order": {"agree": 1, "disagree": 0}, "mean_difference": 0.205, "mean_absolute_difference_as_percent_of_the_mean_size": 15.9, "mean_absolute_difference_in_changes_between_members_as_percent_of_their_mean_size": 6.4}, "r²SCAN against HSE06": {"on_each_member's_sign": {"agree": 2, "disagree": 0}, "on_each_pair's_order": {"agree": 1, "disagree": 0}, "mean_difference": -0.025, "mean_absolute_difference_as_percent_of_the_mean_size": 6.6, "mean_absolute_difference_in_changes_between_members_as_percent_of_their_mean_size": 9.9}}}, {"quantity": "the reverse barrier, in eV", "methods_and_checks": ["Plane-wave PAW DFT, with waves that fade out about a cutoff of 510 eV and end at 561, the one k-point (¼, ¼, ¼) and 0.01 eV of Gaussian smearing. A learned potential proposed each route, and r²SCAN and HSE06 each relaxed its ends and its elastic band, unless a member's note says otherwise. The other hybrids are single points on HSE06's path, and the other functionals on r²SCAN's. Each member has its own lowest route, so the partner atoms can differ, as well as what the series changes. A route has a start and an end. Each is this route's own local minimum, with the reactants or the products side by side, and their lowest form can lie well under it. Against 10 measured activation energies of H₂'s reaction with dangling bonds and of the H's loss, with zero-point terms, HSE06 was 0.35 eV off on average (16% of their size). That missed our marks, but beat predicting no change between like cases. The others' mean misses were: HISS 0.36 eV (17%), r²SCAN 0.39 eV (18%). At the Si and Ge of a channel, its barriers counted from H₂ in the gas were on average 0.33 eV too low (21%), and its energies to free an H atom 0.48 eV too high (18%). Some of the measured barriers count from H₂ dissolved in the oxide, which could move that first error by 0.1 eV (6%) either way. Those are all in Si, SiGe, SiC or SiO₂, and no other material's, passivant's or step's energy was checked. On amorphous Al₂O₃ on ZnO(11-20): The disorder of so small a cell leaves a built-in field of about 0.7 V/nm in the film, in HSE06, which shifts its levels with depth."], "members": [{"member": "H that leaves", "note": "The step is H in the O vacancy → the vacancy + H on a nearby anion, in a cell of charge +1. The two paths differ in whether Al175–H254 changes, so some of the functionals' spread may come from that.", "HSE06": 0.32, "HISS": 0.31, "r²SCAN": 0.2}, {"member": "a proton that strips its H", "note": "The step is H in the O vacancy + H on a nearby anion → the vacancy + H₂, in a cell of charge +2.", "HSE06": 0.42, "HISS": 0.57, "r²SCAN": 0.45}], "agreement": {"margin": 0.05, "all methods": {"on_each_member's_sign": {"agree": 2, "disagree": 0}, "on_each_pair's_order": {"agree": 1, "disagree": 0}}, "HISS against HSE06": {"on_each_member's_sign": {"agree": 2, "disagree": 0}, "on_each_pair's_order": {"agree": 1, "disagree": 0}, "mean_difference": 0.07, "mean_absolute_difference_as_percent_of_the_mean_size": 21.6, "mean_absolute_difference_in_changes_between_members_as_percent_of_their_mean_size": 160.0}, "r²SCAN against HSE06": {"on_each_member's_sign": {"agree": 2, "disagree": 0}, "on_each_pair's_order": {"agree": 1, "disagree": 0}, "mean_difference": -0.045, "mean_absolute_difference_as_percent_of_the_mean_size": 20.3, "mean_absolute_difference_in_changes_between_members_as_percent_of_their_mean_size": 150.0}}}, {"quantity": "the reaction energy, in eV", "methods_and_checks": ["Plane-wave PAW DFT, with waves that fade out about a cutoff of 510 eV and end at 561, the one k-point (¼, ¼, ¼) and 0.01 eV of Gaussian smearing. A learned potential proposed each route, and r²SCAN and HSE06 each relaxed its ends and its elastic band, unless a member's note says otherwise. The other hybrids are single points on HSE06's path, and the other functionals on r²SCAN's. Each member has its own lowest route, so the partner atoms can differ, as well as what the series changes. A route has a start and an end. Each is this route's own local minimum, with the reactants or the products side by side, and their lowest form can lie well under it. Against 10 measured activation energies of H₂'s reaction with dangling bonds and of the H's loss, with zero-point terms, HSE06 was 0.35 eV off on average (16% of their size). That missed our marks, but beat predicting no change between like cases. The others' mean misses were: HISS 0.36 eV (17%), r²SCAN 0.39 eV (18%). At the Si and Ge of a channel, its barriers counted from H₂ in the gas were on average 0.33 eV too low (21%), and its energies to free an H atom 0.48 eV too high (18%). Some of the measured barriers count from H₂ dissolved in the oxide, which could move that first error by 0.1 eV (6%) either way. Those are all in Si, SiGe, SiC or SiO₂, and no other material's, passivant's or step's energy was checked. On amorphous Al₂O₃ on ZnO(11-20): The disorder of so small a cell leaves a built-in field of about 0.7 V/nm in the film, in HSE06, which shifts its levels with depth."], "members": [{"member": "H that leaves", "note": "The step is H in the O vacancy → the vacancy + H on a nearby anion, in a cell of charge +1. The two paths differ in whether Al175–H254 changes, so some of the functionals' spread may come from that.", "HSE06": 1.83, "HISS": 2.09, "r²SCAN": 2.01}, {"member": "a proton that strips its H", "note": "The step is H in the O vacancy + H on a nearby anion → the vacancy + H₂, in a cell of charge +2.", "HSE06": 0.01, "HISS": 0.01, "r²SCAN": -0.13}], "agreement": {"margin": 0.05, "all methods": {"on_each_member's_sign": {"agree": 1, "disagree": 0, "too_close_to_tell": 1}, "on_each_pair's_order": {"agree": 1, "disagree": 0}}, "HISS against HSE06": {"on_each_member's_sign": {"agree": 1, "disagree": 0, "too_close_to_tell": 1}, "on_each_pair's_order": {"agree": 1, "disagree": 0}, "mean_difference": 0.13, "mean_absolute_difference_as_percent_of_the_mean_size": 14.1, "mean_absolute_difference_in_changes_between_members_as_percent_of_their_mean_size": 14.3}, "r²SCAN against HSE06": {"on_each_member's_sign": {"agree": 1, "disagree": 0, "too_close_to_tell": 1}, "on_each_pair's_order": {"agree": 1, "disagree": 0}, "mean_difference": 0.02, "mean_absolute_difference_as_percent_of_the_mean_size": 17.4, "mean_absolute_difference_in_changes_between_members_as_percent_of_their_mean_size": 17.6}}}]}